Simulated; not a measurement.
{"material": "amorphous Bi₃₆Si₂₆Te₃₈ oxide", "family": "optical oxide films and glasses", "design": {"base": "Te", "second": "Si", "second_percent": 26, "third": "Bi", "third_percent": 36, "fourth": null, "fourth_percent": 0}, "nominal_atomic_percent": {"Bi": 12.77, "O": 64.54, "Si": 9.22, "Te": 13.48}, "method": "One cell of this glass, which learned potentials quenched from the melt and DFT then relaxed. One cell's values scatter about the glass's. Springs kept the hot anions from pairing. So fast a quench leaves more disorder than a real glass has, and the composition may really crystallise or unmix. VASP then calculated the cells in r²SCAN+rVV10 at one k-point, without spin. A cell counts as relaxed if no force is over 0.15 eV/Å. A learned potential proposes how the ions follow a strain or a field, and directions in which it slides are pinned. That can leave one cell's modulus a fifth too high. The moduli are Voigt's averages, an upper bound. Neighbours are counted within 1.32 times the cation's usual distance to its three nearest anions, and their means are over the cations. The mean bond length averages each kind of bond's median. The formation energy is from the elements' crystals and molecules, whose runs had their own cutoff and k-meshes, with no correction. The electrons' responses are plain r²SCAN's. ε∞ and the Born charges are from our DFT code, by perturbation theory on a 3×3×3 mesh, and the ions' part of κ from its r²SCAN+rVV10 forces at one k-point. For the charges and the ions' part, our DFT code first relaxed each cell's atoms and volume again, in r²SCAN+rVV10. ε∞, the other values and any relaxed structure shown are of the cells as VASP had relaxed them. The spectrum is VASP's, of independent electrons on a 2×2×2 mesh, with the empty bands raised by HSE06's shift. Tauc's line is fitted where α is 30,000 to 200,000 per cm, and no gap is given where it ends well below the cells' lowest transitions. The index is at 633 nm, from our DFT code's ε∞, with that spectrum's dispersion.", "check_against_measurements": {"summary": "Against measurements on dense films and bulk glasses of oxides and oxynitrides, this method's mean error, and its root-mean-square error in a change, were: density 1% low and 5% (45 cases); Young's modulus 18% low and 21% (29 cases); index 1% high and 3% (34 cases); dielectric constant κ 3% low and 37% (76 cases); Tauc gap 13% low and 23% (31 cases, and 1 with no value). Over amorphous materials of all sorts, they were 1% high and 2% for 50 bond lengths, and 1% high and 13% for 53 coordination numbers. No formation energy or thermal conductivity was compared. Those cases had ε∞, the Born charges and the forces from VASP, so the index and κ with our DFT code's haven't been compared with measurements.", "properties": {"density": {"bar": "met", "least_change_taken_as_resolved": "12%"}, "Young's modulus": {"bar": "missed, with an error in a change of 21% (23% among films), against a bar of 11% and 64% for predicting no change", "least_change_taken_as_resolved": "26%"}, "refractive index": {"bar": "missed, with an error in a change of 4.1% among films, against a bar of 3.5% and 19% for predicting no change", "least_change_taken_as_resolved": "7%"}, "dielectric constant κ": {"bar": "missed, with an error in a change of 37% (45% among films), against a bar of 15% and 90% for predicting no change", "least_change_taken_as_resolved": "57%"}, "Tauc gap": {"bar": "missed, with an error in a change of 23%, against a bar of 9% and 39% for predicting no change", "least_change_taken_as_resolved": "26%"}, "mean bond length": {"bar": "missed, with an error in a change of 2.7% among films, against a bar of 2% and 22% for predicting no change", "least_change_taken_as_resolved": "4%"}, "mean coordination number": {"bar": "missed, with an error in a change of 13% (15% among films), against a bar of 10% and 69% for predicting no change", "least_change_taken_as_resolved": "17%"}}}, "atoms_in_the_cell": {"Bi": 12, "O": 62, "Si": 9, "Te": 13}, "density_g_per_cm3": 5.774, "youngs_modulus_gpa": null, "mean_coordination": 4.412, "mean_bond_length_angstrom": 2.027, "formation_energy_ev_per_atom": -1.706, "static_dielectric_constant": 15.625, "refractive_index": 2.022, "tauc_gap_ev": 3.917, "bulk_modulus_gpa": null, "shear_modulus_gpa": null, "electronic_dielectric_constant": 3.896, "hse06_gap_between_levels_at_gamma_ev": 4.178, "failures": [], "structure_from_the_learned_potential": {"cubic_cell_side_angstrom": 11.593, "positions_angstrom": {"Bi": [[10.46, 7.571, 10.095], [3.006, 6.67, 10.247], [0.346, 9.258, 5.826], [7.466, 7.079, 2.615], [4.755, 9.713, 6.795], [6.959, 7.52, 9.241], [1.915, 4.301, 7.635], [4.356, 1.554, 0.873], [9.313, 4.118, 7.08], [9.281, 10.283, 0.352], [1.199, 10.898, 9.131], [8.263, 4.636, 11.074]], "O": [[6.27, 9.931, 10.561], [5.299, 4.078, 2.894], [7.187, 5.708, 4.587], [5.116, 10.93, 4.923], [1.495, 9.368, 10.896], [2.195, 11.505, 1.036], [5.303, 3.477, 0.34], [0.806, 1.147, 10.337], [6.025, 2.861, 5.007], [9.322, 1.866, 7.963], [4.996, 11.05, 8.507], [10.316, 8.49, 0.392], [8.679, 9.013, 9.438], [3.908, 5.105, 9.117], [0.487, 7.098, 5.88], [4.189, 1.973, 6.737], [3.461, 8.197, 8.83], [9.111, 10.414, 2.499], [6.792, 1.576, 7.181], [1.787, 6.419, 8.208], [7.117, 9.01, 4.165], [9.728, 5.69, 5.423], [3.108, 8.092, 6.237], [6.447, 5.258, 9.823], [11.144, 6.555, 3.209], [2.918, 10.998, 6.521], [7.354, 2.933, 9.366], [10.089, 8.844, 6.933], [7.794, 3.195, 3.01], [6.662, 8.721, 1.295], [5.718, 3.982, 7.362], [3.91, 5.547, 1.165], [2.943, 6.164, 3.92], [11.212, 11.085, 0.743], [7.484, 0.269, 9.302], [9.244, 2.909, 5.25], [0.192, 5.911, 11.081], [7.72, 0.13, 4.302], [1.605, 1.899, 6.522], [2.469, 2.707, 0.442], [1.149, 8.942, 7.783], [5.326, 0.846, 10.73], [8.461, 6.72, 10.553], [7.471, 9.268, 7.133], [11.566, 11.281, 7.111], [5.973, 7.411, 6.162], [6.656, 5.595, 1.159], [4.953, 7.567, 11.032], [11.24, 3.407, 0.003], [8.166, 6.632, 7.634], [5.383, 7.018, 3.272], [10.439, 3.84, 3.074], [5.747, 1.481, 2.722], [9.436, 5.616, 1.225], [10.211, 11.133, 4.901], [3.464, 8.378, 1.811], [11.473, 4.365, 6.877], [10.773, 10.254, 9.442], [10.047, 4.64, 9.578], [1.123, 0.325, 4.593], [1.139, 3.959, 9.488], [9.703, 1.39, 3.122]], "Si": [[9.234, 11.516, 3.662], [9.252, 2.879, 3.661], [11.468, 4.463, 10.344], [2.377, 7.849, 7.634], [5.685, 2.542, 6.538], [6.259, 2.833, 3.412], [5.955, 11.337, 9.737], [7.824, 1.659, 8.46], [5.318, 4.727, 1.385]], "Te": [[11.395, 1.036, 5.782], [6.349, 10.612, 3.55], [2.698, 6.684, 2.189], [7.99, 7.733, 6.071], [0.84, 1.752, 0.5], [5.343, 6.043, 4.897], [5.082, 9.164, 0.395], [1.12, 9.944, 1.058], [2.964, 0.966, 5.483], [11.535, 5.559, 5.011], [5.388, 3.784, 9.311], [11.117, 5.19, 1.82], [9.305, 10.215, 8.057]]}}, "structure_relaxed_by_dft": {"cubic_cell_side_angstrom": 11.588, "positions_angstrom": {"Bi": [[10.442, 7.528, 10.075], [3.027, 6.67, 10.234], [0.364, 9.294, 5.862], [7.505, 7.076, 2.585], [4.746, 9.728, 6.792], [6.93, 7.536, 9.217], [1.933, 4.276, 7.625], [4.298, 1.583, 0.877], [9.301, 4.154, 7.08], [9.303, 10.242, 0.365], [1.208, 10.89, 9.181], [8.226, 4.63, 11.057]], "O": [[6.274, 9.878, 10.489], [5.3, 4.087, 2.869], [7.198, 5.725, 4.566], [5.125, 10.957, 4.934], [1.558, 9.367, 10.919], [2.252, 11.485, 1.083], [5.296, 3.492, 0.31], [0.874, 1.173, 10.374], [5.998, 2.86, 4.984], [9.345, 1.866, 7.958], [4.997, 11.095, 8.491], [10.31, 8.427, 0.401], [8.676, 8.994, 9.439], [3.89, 5.065, 9.108], [0.498, 7.119, 5.835], [4.182, 1.95, 6.726], [3.526, 8.184, 8.788], [9.194, 10.366, 2.532], [6.808, 1.585, 7.157], [1.81, 6.42, 8.187], [7.083, 9.008, 4.162], [9.733, 5.715, 5.435], [3.083, 8.136, 6.204], [6.41, 5.249, 9.813], [11.091, 6.545, 3.206], [2.897, 11.002, 6.516], [7.355, 2.946, 9.338], [10.107, 8.84, 6.988], [7.778, 3.161, 2.992], [6.718, 8.721, 1.244], [5.696, 3.97, 7.351], [3.911, 5.571, 1.158], [2.982, 6.148, 3.904], [11.26, 11.038, 0.693], [7.493, 0.279, 9.294], [9.219, 2.917, 5.252], [0.173, 5.891, 11.072], [7.693, 0.117, 4.247], [1.59, 1.908, 6.565], [2.375, 2.786, 0.543], [1.173, 8.94, 7.827], [5.371, 0.774, 10.808], [8.432, 6.714, 10.531], [7.449, 9.228, 7.161], [11.542, 11.287, 7.167], [5.96, 7.4, 6.132], [6.666, 5.596, 1.136], [4.984, 7.554, 11.021], [11.183, 3.373, 11.552], [8.141, 6.602, 7.588], [5.398, 7.002, 3.24], [10.414, 3.84, 3.066], [5.7, 1.479, 2.695], [9.41, 5.605, 1.221], [10.164, 11.152, 4.975], [3.517, 8.373, 1.798], [11.478, 4.395, 6.859], [10.756, 10.25, 9.482], [10.025, 4.661, 9.547], [1.064, 0.325, 4.67], [1.128, 3.934, 9.477], [9.709, 1.377, 3.136]], "Si": [[9.235, 11.496, 3.675], [9.236, 2.869, 3.661], [11.447, 4.451, 10.315], [2.401, 7.849, 7.621], [5.678, 2.531, 6.519], [6.237, 2.823, 3.39], [5.97, 11.328, 9.728], [7.837, 1.663, 8.44], [5.314, 4.739, 1.36]], "Te": [[11.335, 1.044, 5.852], [6.313, 10.595, 3.544], [2.718, 6.704, 2.19], [7.964, 7.731, 6.058], [0.78, 1.8, 0.523], [5.353, 6.039, 4.856], [5.126, 9.158, 0.364], [1.175, 9.949, 1.083], [2.915, 0.982, 5.502], [11.53, 5.568, 5.014], [5.379, 3.772, 9.289], [11.085, 5.193, 1.834], [9.32, 10.202, 8.085]]}}, "notes_on_the_results": {"why_null": "Values of youngs_modulus_gpa, bulk_modulus_gpa and shear_modulus_gpa that aren't known to be sound are left out."}, "run_times": ["r²SCAN response to a field in our DFT code, 8 runs (96 to 104 atoms): 31 to 47 s each on one H100.", "r²SCAN+rVV10 relaxation in our DFT code, 4 runs (96 to 104 atoms): 75 to 171 s each on 8 vCPUs (AMD EPYC, Intel Xeon).", "r²SCAN+rVV10 force constants in our DFT code, along moves proposed by the learned potential PET-MAD-S 1.6, 4 runs (96 to 104 atoms): 200 to 498 s each on 8 vCPUs (AMD EPYC, Intel Xeon)."]}